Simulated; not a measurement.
{"formula": "Zn3BeS4", "space_group": "R3m", "property": "band gap", "method": {"name": "HSE06, without phonons or spin–orbit coupling, but for the values that name the coupling", "program": "our DFT code", "known_error": "In our tests on 150 semiconductors to which it gave 1 to 4 eV, HSE06 missed the measured gap by 0.3 eV on average, and was up to about 1 eV too narrow in ionic ones."}, "structure": {"cell": {"a": 3.722, "c": 36.596}, "sites": [["Zn", "3a", 0, 0, 0], ["Zn", "3a", 0, 0, 0.247], ["Zn", "3a", 0, 0, 0.494], ["Be", "3a", 0, 0, 0.7466], ["S", "3a", 0, 0, 0.1837], ["S", "3a", 0, 0, 0.4303], ["S", "3a", 0, 0, 0.6895], ["S", "3a", 0, 0, 0.9367]], "relaxed_in": "r²SCAN", "starting_structure": "a calculated one from the Materials Project"}, "values": {"band_gap_eV": 3.83, "gap_type": "direct", "valence_top_at": "Γ", "conduction_bottom_at": "Γ", "least_direct_gap_eV": 3.83, "band_gap_with_spin_orbit_eV": 3.81}, "ground_state": {"method": "r²SCAN", "program": "our DFT code", "energy_above_hull_meV_per_atom": 37, "band_gap_eV": 3.17, "magnetic_order": "none"}, "repeats": [{"of": "relaxation and ground state", "report": ["VASP relaxed Zn₃BeS₄ again in r²SCAN, from our DFT code's structure but with its own starting spins, with VASP's own PAW files and energies of the elements. Our DFT code's values are in brackets.", "It has space group R3m, with a = 3.725 Å (3.722 Å), c = 36.614 Å (36.596 Å), and no atom shifted by more than 0.002 Å within the cell.", "Formation energy: −1.008 eV per atom (−1.005).", "Volume: 18.33 Å³ per atom (18.29).", "Gap in HSE06: 3.81 eV (3.83).", "Gap in r²SCAN: 3.16 eV (3.17).", "For the gap, VASP ran HSE06 on a coarse k-mesh. Its gap is corrected by the change in our DFT code's from that mesh to the ground state's, which is −0.02 eV."], "run_times": {"this_calculation": ["The learned potential PET-OMat, finite-difference Hessian to precondition DFT's relaxation (8 atoms): 10 s on 4 vCPUs (AMD EPYC).", "Our DFT code, HSE06 single point with band energies (8 atoms, 16 k-points, bands at 1 k-point): 5 s on 16 vCPUs (AMD EPYC)."]}}, {"of": "a study of the band edges with spin–orbit coupling", "report": ["VASP calculated the crystal again in r²SCAN with spin–orbit coupling, self-consistently and with no atom moved. VASP's levels were taken at the k-points of our DFT code's edges. The bands without the coupling are our DFT code's, and so is the finding of which levels have opposed spins.", "Band gap with the coupling: 3.15 eV, direct, at Γ.", "Without the coupling, neither edge is a threefold level that lies clear of the other bands, so no split-off energy is given.", "Spins at the valence edge: the band's two branches lie within 1 meV of each other. Near Γ they have no splitting that is linear in k, or one with a coefficient under 0.05 eV Å.", "Spins at the conduction edge: the band's two branches lie within 1 meV of each other. Near Γ they have no splitting that is linear in k, or one with a coefficient under 0.05 eV Å."]}], "notes_on_the_results": {"notes": ["The gap with spin–orbit coupling is HSE06's, less the 0.02 eV that the coupling takes from the gap in r²SCAN on this structure."]}, "run_times": {"this_property": ["Our DFT code, HSE06 single point with band energies (8 atoms, 49 k-points, bands at 2 k-points): 12 s on 16 vCPUs (AMD EPYC).", "Our DFT code, r²SCAN+SOC single point with band energies (8 atoms, 100 k-points, with a search for the band edges over many further k-points): 16 s on 16 vCPUs (AMD EPYC).", "Together these used 7.5 vCPU-minutes.", "Of these, the runs added for a study of the band edges with spin–orbit coupling (methods run: r²SCAN+SOC) used 4.3 vCPU-minutes.", "A calculation may also rest on runs that weren't added for it."]}}